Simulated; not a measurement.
{"material": "amorphous Sb₃₂As₂₈S₄₀", "nominal_atomic_percent": {"As": 28.0, "S": 40.0, "Sb": 32.0}, "how_its_cells_were_made": "A learned potential (a NEP) cooled 6 melts of about 100 atoms (starting temperature 1200 K) at 0.7 K/ps, under 0.3 GPa, and another, PET-MAD, annealed them. VASP, in r²SCAN+rVV10 without spin, then relaxed each glass's atoms and volume at 0 K. The melts were cooled under a load, which was chosen to bring six trial glasses near their measured densities. So fast a quench leaves more disorder than a real glass has, and the composition may really crystallise or unmix.", "cells": 6, "density": {"method": "The volume that VASP's r²SCAN+rVV10 gave after the learned potential's quench.", "known_error": "It was about 4% under the measured density in 32 chalcogenide glasses and films.", "g_per_cm3": 4.38}, "thermal_conductivity": {"method": "Calculated by the harmonic theory of Allen and Feldman, in r²SCAN+rVV10 without spin, by our plane-wave PAW DFT code. That relaxed each cell's atoms again at its volume, to 0.003 eV/Å, and found its force constants by perturbation theory, at 300 eV and Γ. They were interpolated to 4×4×4 wavevectors, with the long-ranged forces of the Born charges. A mode's diffusivity sums its couplings to the others by the heat flux, and we gave that sum's delta function a Gaussian's standard deviation of 0.45 to 0.47 meV, which is four spacings of the lower half of the modes. The modes have Bose–Einstein statistics, and the structure is frozen at every temperature. Anharmonicity, the long free paths of sound waves, any electrons' heat and a film's interfaces are left out.", "known_error": "It usually reads low, and it failed its check on changes. For about 35 chalcogenide glasses and films at room temperature, it gave a median of about 0.75 of the measured value, and 0.6 to 1.15 for eight in ten. Most bulk selenides read about 0.7, as did Ge₂Sb₂Te₅, the best-measured film, while one laboratory's films and two Te-rich glasses mostly read high. It followed the changes among bulk Ge–Ga–Se glasses, but among like tellurides it did worse than assuming none. Other temperatures are unchecked, and many such glasses soften or crystallise below 600 K.", "numerical_tests": "In tests on about ten chalcogenide cells, another k-point moved the value at 300 K by up to 4%, and the recommended 500 eV by about 1% at most. Leaving out the Born charges' forces lowered it by 2 to 6%. VASP's force constants, with our own sum, gave 7% more in one cell. Twice the atoms moved GeSe₂'s by −1 ± 3%.", "cautions": ["Some of these results are doubtful; see the notes after them."], "at_300_k_w_per_m_k": 0.172, "its_standard_error_over_the_cells": 0.008, "by_cell_at_300_k_w_per_m_k": {"1": 0.163, "2": 0.203, "3": 0.166, "4": 0.175, "5": 0.148, "6": 0.18}, "thermal_diffusivity_at_300_k_mm2_per_s": 0.122, "by_temperature_w_per_m_k": {"100 K": 0.147, "150 K": 0.16, "200 K": 0.167, "250 K": 0.17, "300 K": 0.172, "400 K": 0.174, "500 K": 0.176, "600 K": 0.176}, "notes_on_the_results": {"cautions": ["In cell 5, some interpolated modes away from Γ are imaginary, and are left out.", "Cell 1: It had an imaginary mode of 4.9 cm⁻¹ at Γ, and was pushed along that and relaxed again."]}}, "minimum_thermal_conductivity": {"method": "Cahill and Pohl's formula, for comparison, with the speeds of sound from Voigt's averages of VASP's r²SCAN+rVV10 elastic constants. For those a learned potential proposed how the ions follow a strain.", "known_error": "It reads high. For about 35 chalcogenides, the value at 300 K was a median 1.3 times the measured one, and 1.1 to 2.1 for eight in ten. Such cells' Young's moduli average about 14% under the measured ones, so the speeds are probably a little low.", "longitudinal_and_transverse_speeds_km_per_s": [2.57, 1.38], "at_300_k_w_per_m_k": 0.32, "at_high_temperature_w_per_m_k": 0.33}, "thermodynamics": {"method": "Our harmonic sums over the same r²SCAN+rVV10 modes of our DFT code, at constant volume.", "known_error": "They weren't checked against measurements. They leave out anharmonicity, expansion, the glass transition and the configurational entropy.", "heat_capacity_j_per_g_k": {"100 K": 0.221, "150 K": 0.272, "200 K": 0.298, "250 K": 0.312, "300 K": 0.321, "400 K": 0.33, "500 K": 0.334, "600 K": 0.337}, "vibrational_entropy_at_300_k_j_per_k_and_mole_of_atoms": 38.1, "zero_point_energy_mev_per_atom": 30.3}, "vibrations": {"method": "Our sums over the same harmonic r²SCAN+rVV10 modes and Allen–Feldman diffusivities of our DFT code, with the cells pooled. A participation ratio is 1 where all atoms share a mode's energy equally.", "known_error": "They weren't checked against measurements. In four cells of various glasses, VASP's wavenumbers agreed within about 5 cm⁻¹ (root mean square). So small a cell describes the lowest band poorly, and overstates a localised mode's participation ratio.", "columns": ["per cent of the modes", "their mean diffusivity in mm²/s", "per cent of the conductivity at 300 K", "their mean participation ratio at Γ", "per cent of the infrared intensity at Γ, by the Born charges of every cell"], "by_wavenumber_per_cm": {"0 to 50": [13.0, 0.339, 38.5, 0.4, 1.5], "50 to 100": [22.1, 0.174, 33.3, 0.41, 5.2], "100 to 150": [17.9, 0.088, 13.5, 0.31, 10.4], "150 to 200": [11.0, 0.03, 2.7, 0.11, 12.5], "200 to 250": [11.4, 0.025, 2.2, 0.08, 16.0], "250 to 300": [11.6, 0.062, 5.5, 0.13, 34.1], "300 to 350": [10.6, 0.055, 4.2, 0.11, 17.4], "350 to 400": [2.3, 0.01, 0.1, 0.04, 2.5], "400 to 450": [0.1, 0.001, 0.0, 0.02, 0.2]}}, "dielectric_response": {"method": "Perturbation theory in r²SCAN+rVV10 by our DFT code, on one shifted k-point, with the ions' part from the harmonic modes at Γ. One soft mode can dominate that part in a cell, so these are medians over every cell.", "known_error": "These weren't checked against measurements, and defect levels in a quenched cell's gap can inflate them. In 99 chalcogenide cells the electronic constant was a median 6% above that of a method in VASP, and the static one 9%. In cells 1, 2 and 6, the program warned that the k-points may be too few for this response.", "electronic_dielectric_constant": 10.5, "static_dielectric_constant": 19.2, "mean_born_charges_e": {"As": 0.09, "S": -2.15, "Sb": 2.55}}, "run_times": ["r²SCAN+rVV10 relaxation, perturbation theory with a field and Allen–Feldman sums in our DFT code, 6 runs (100 atoms): 674 to 1,580 s each on 16 vCPUs (AMD EPYC)."]}